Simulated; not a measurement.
{"formula": "Rb2Cr4O13", "space_group": "P2_1/c", "property": "electric field gradients and quadrupole couplings", "method": {"name": "r²SCAN", "program": "dft", "known_error": "In our tests on 74 crystals, 83 quadrupole couplings of various elements lay typically 10% from the measured ones, and within 25% four times in five, though small ones can be far off."}, "notes": ["The gradients are for atoms at rest. Vzz is the tensor's principal value of largest size. A coupling is the size of eQVzz/h, for the isotope's tabulated quadrupole moment Q (Stone, IAEA, INDC(NDS)-0833, 2021). A site's number counts its element's sites in the structure's order.", "The remaining notes are on the crystal's structure and ground state.", "The gap in r²SCAN is typically 20 to 30% too narrow, by our tests."], "caution": "Some of these results are doubtful; see the notes after them.", "structure": {"cell": {"a": 17.518, "b": 7.745, "c": 9.498, "beta": 92.25}, "sites": [["Rb", "4e", 0.0631, 0.1636, 0.3145], ["Rb", "4e", 0.4314, 0.6463, 0.1907], ["Cr", "4e", 0.0918, 0.6879, 0.4492], ["Cr", "4e", 0.2443, 0.1722, 0.0879], ["Cr", "4e", 0.2525, 0.6398, 0.8224], ["Cr", "4e", 0.4154, 0.1893, 0.0329], ["O", "4e", 0.0201, 0.6837, 0.9296], ["O", "4e", 0.0829, 0.5362, 0.336], ["O", "4e", 0.0955, 0.6119, 0.6061], ["O", "4e", 0.1754, 0.682, 0.9201], ["O", "4e", 0.1725, 0.2055, 0.5689], ["O", "4e", 0.2408, 0.0696, 0.252], ["O", "4e", 0.2436, 0.0338, 0.9674], ["O", "4e", 0.2602, 0.7267, 0.1999], ["O", "4e", 0.3284, 0.6441, 0.9171], ["O", "4e", 0.3262, 0.2085, 0.5802], ["O", "4e", 0.4122, 0.156, 0.867], ["O", "4e", 0.4247, 0.0124, 0.1187], ["O", "4e", 0.4843, 0.1813, 0.574]], "relaxed_in": "r²SCAN", "starting_structure": "a measured one from the Crystallography Open Database"}, "values": {"sites": {"Rb1": {"Vzz_1e21_V_per_m2": 2.81, "asymmetry": 0.11, "Vzz_axis": "at 57° to its shortest bond (to O)", "isotope": "87Rb", "quadrupole_coupling_size_MHz": 9.08, "highest_NQR_line_MHz": 4.55}, "Rb2": {"Vzz_1e21_V_per_m2": -2.41, "asymmetry": 0.89, "Vzz_axis": "towards a neighbouring O", "isotope": "87Rb", "quadrupole_coupling_size_MHz": 7.77, "highest_NQR_line_MHz": 4.37}, "Cr1": {"Vzz_1e21_V_per_m2": 4.16, "asymmetry": 0.49, "isotope": "53Cr", "quadrupole_coupling_size_MHz": 15.1, "highest_NQR_line_MHz": 7.84}, "Cr2": {"Vzz_1e21_V_per_m2": -2.42, "asymmetry": 0.61, "isotope": "53Cr", "quadrupole_coupling_size_MHz": 8.77, "highest_NQR_line_MHz": 4.65}, "Cr3": {"Vzz_1e21_V_per_m2": 3.04, "asymmetry": 0.83, "isotope": "53Cr", "quadrupole_coupling_size_MHz": 11.0, "highest_NQR_line_MHz": 6.11}, "Cr4": {"Vzz_1e21_V_per_m2": 5.05, "asymmetry": 0.26, "isotope": "53Cr", "quadrupole_coupling_size_MHz": 18.3, "highest_NQR_line_MHz": 9.25}, "O1": {"Vzz_1e21_V_per_m2": -5.55, "asymmetry": 0.71, "isotope": "17O", "quadrupole_coupling_size_MHz": 3.44, "highest_NQR_line_MHz": 0.954}, "O2": {"Vzz_1e21_V_per_m2": -5.32, "asymmetry": 0.8, "isotope": "17O", "quadrupole_coupling_size_MHz": 3.29, "highest_NQR_line_MHz": 0.9}, "O3": {"Vzz_1e21_V_per_m2": -4.96, "asymmetry": 0.74, "isotope": "17O", "quadrupole_coupling_size_MHz": 3.07, "highest_NQR_line_MHz": 0.848}, "O4": {"Vzz_1e21_V_per_m2": 6.17, "asymmetry": 0.77, "isotope": "17O", "quadrupole_coupling_size_MHz": 3.82, "highest_NQR_line_MHz": 1.05}, "O5": {"Vzz_1e21_V_per_m2": -5.13, "asymmetry": 0.15, "isotope": "17O", "quadrupole_coupling_size_MHz": 3.17, "highest_NQR_line_MHz": 0.947}, "O6": {"Vzz_1e21_V_per_m2": 6.01, "asymmetry": 0.18, "isotope": "17O", "quadrupole_coupling_size_MHz": 3.72, "highest_NQR_line_MHz": 1.11}, "O7": {"Vzz_1e21_V_per_m2": -5.07, "asymmetry": 0.61, "isotope": "17O", "quadrupole_coupling_size_MHz": 3.14, "highest_NQR_line_MHz": 0.886}, "O8": {"Vzz_1e21_V_per_m2": -5.52, "asymmetry": 0.6, "isotope": "17O", "quadrupole_coupling_size_MHz": 3.42, "highest_NQR_line_MHz": 0.966}, "O9": {"Vzz_1e21_V_per_m2": -5.05, "asymmetry": 0.37, "isotope": "17O", "quadrupole_coupling_size_MHz": 3.13, "highest_NQR_line_MHz": 0.914}, "O10": {"Vzz_1e21_V_per_m2": 4.96, "asymmetry": 0.12, "isotope": "17O", "quadrupole_coupling_size_MHz": 3.07, "highest_NQR_line_MHz": 0.919}, "O11": {"Vzz_1e21_V_per_m2": -5.44, "asymmetry": 0.87, "isotope": "17O", "quadrupole_coupling_size_MHz": 3.37, "highest_NQR_line_MHz": 0.91}, "O12": {"Vzz_1e21_V_per_m2": -5.37, "asymmetry": 0.8, "isotope": "17O", "quadrupole_coupling_size_MHz": 3.32, "highest_NQR_line_MHz": 0.909}, "O13": {"Vzz_1e21_V_per_m2": -5.57, "asymmetry": 0.74, "isotope": "17O", "quadrupole_coupling_size_MHz": 3.45, "highest_NQR_line_MHz": 0.951}}}, "ground_state": {"method": "r²SCAN", "program": "dft", "energy_above_hull_meV_per_atom": 20, "magnetic_order": "none"}, "notes_on_the_results": {"notes": ["Where the asymmetry is near 1, Vzz's sign and axis say little."]}, "run_times": {"this_property": ["r²SCAN single point with electric field gradients (76 atoms, 36 k-points): 63 s on 16 vCPUs (AMD EPYC)."]}}